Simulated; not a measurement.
{"formula": "Fe5Zn2Al", "space_group": "I4/mmm", "property": "orbital make-up of the electronic states", "method": {"name": "r²SCAN, with Löwdin's projections of the states", "program": "our DFT code", "known_error": "In our tests on 61 crystals, our DFT code and VASP agreed within 0.05 eV on a centre and 1 point on a share nine times in ten, but another choice of orbitals often changes a share by 10 to 60% of itself, and typically moves a centre by 0.1 eV, or by 0.3 for an early metal's d and 0.7 for a metal's p."}, "notes": ["Our DFT code projects the states on free atoms' orbitals, made orthogonal by Löwdin's method, and our own script averages over energy, so counts and shares are approximate.", "A shell's centre is the mean energy of the middle 80% of its filled states, over all its element's atoms, and its marks are the means around their 10% and 90% points. Its count includes its share of the bonds, so a formally empty shell has one too.", "In our tests against measurement (in arXiv:1505.05245 and arXiv:2007.11150), r²SCAN put the d states of Zn and Cd 1.6 to 3.2 eV too high.", "Energies are from the Fermi level, and states are counted down to −12 eV, or −17 for Zn 3d and Al 3p. A shell may have gaps between its marks, so its centre is a mean and needn't be a level. Weight in a distant band can pull a mark far out, and the centre too.", "Densities of states are of both spins, and are converged to about 5%, except beside narrow peaks and in dips. Those at the Fermi level are averaged over about 0.1 eV, so beside a steep edge they take in its tail.", "The rest of the states lies in shells that aren't named, such as most elements' outer s, or in no orbital, as between the atoms. Most metals' empty p shells aren't projected on, so their neighbours' counts and shares take in part of that weight.", "The remaining notes are on the crystal's structure and ground state.", "r²SCAN puts the magnetic metals Cr, Fe and Co too low in energy beside many of their compounds, so one that has been made can seem unstable, most of all where that element is among its competing phases.", "r²SCAN can give a metal moments that are too large, or that the real one lacks, and can choose the wrong order."], "structure": {"cell": {"a": 3.575, "c": 15.489}, "sites": [["Fe", "2a", 0, 0, 0], ["Fe", "8g", 0, 0.5, 0.1242], ["Zn", "4e", 0, 0, 0.2476], ["Al", "2b", 0, 0, 0.5]], "relaxed_in": "r²SCAN", "starting_structure": "a calculated one from the Alexandria database"}, "values": {"filled_shells": {"Fe 3d": {"electrons_per_atom": 6.8, "centre_eV": -2.69, "lower_mark_eV": -4.6, "upper_mark_eV": -0.9}, "Zn 3d": {"electrons_per_atom": 9.9, "centre_eV": -7.65, "lower_mark_eV": -8.2, "upper_mark_eV": -7.0}, "Al 3p": {"electrons_per_atom": 2.7, "centre_eV": -3.89, "lower_mark_eV": -6.8, "upper_mark_eV": -1.2}}, "states_at_the_fermi_level_per_eV_per_atom": 0.42, "mean_states_per_eV_per_atom_in_ranges_from_the_fermi_level": {"−1.5 to 0 eV": 0.71, "−0.3 to 0 eV": 0.46, "0 to 0.3 eV": 0.38, "0 to 1.5 eV": 0.65}, "shares_at_the_fermi_level_percent": {"Fe 3d": 75, "Al 3p": 6, "Zn 3d": 1, "the rest": 19}, "states_at_the_fermi_level_per_eV_per_atom_of_its_element": {"Fe 3d": 0.5, "Zn 3d": 0.009, "Al 3p": 0.2}}, "ground_state": {"method": "r²SCAN", "program": "our DFT code", "energy_above_hull_meV_per_atom": 25, "magnetic_order": "ferromagnetic"}, "notes_on_the_results": {"notes": ["Within 1.5 eV of the Fermi level the density of states, per eV and atom and averaged over about 0.1 eV, is highest (1.24) at the lower end of that range. Within 1.5 eV of the Fermi level it is lowest (0.36) at +0.15 eV."]}, "run_times": {"this_property": ["Our DFT code, r²SCAN single point with density of states (8 atoms, 10×10×10 k-mesh, 19×19×19 k-mesh for the density of states, spin-polarised): 41 s on 16 vCPUs (AMD EPYC)."]}}